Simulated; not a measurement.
{"molecule": "MoF2(NH2)", "what": "How amidodifluoromolybdenum ionises, takes up an electron and breaks into ions, in the gas", "formula": "H2F2MoN", "ligands": {"NH2": "amido"}, "about": "Each species is calculated as one molecule in vacuum, in its lowest form found. Molecules are chosen to fill series, and some have never been made.", "series": ["The ions of MF2(NH2), in the gas", "The ions of Mo(NH2)X2, in the gas", "The ions of MoF2X, in the gas", "The ions of MoFₙ(NH2), in the gas", "The ions of MoF₃₋ₙ(NH2)ₙ, in the gas", "Ions by the loss of F from MF2(NH2), in the gas", "Ions by the loss of X from Mo(NH2)X2, in the gas", "Ions by the loss of F from MoF2X, in the gas", "Ions by the loss of F from MoFₙ(NH2), in the gas", "Ions by the loss of NH2 from MF2(NH2), in the gas", "Ions by the loss of NH2 from Mo(NH2)X2, in the gas", "Ions by the loss of X from MoF2X, in the gas", "Ions by the loss of NH2 from MoFₙ(NH2), in the gas"], "method": {"program": "PySCF 2.15.1, with density fitting. Our own code converges most of its orbitals, by direct minimisation, moves the atoms, and does some of its sums in a faster order.", "structures": "Relaxed in ωB97X-D3(BJ) and def2-TZVP (def2-SVP on C and H past 12 atoms), with core potentials beyond Kr, and with diffuse s and p functions for an anion. Differences of its forces gave the harmonic vibrations. Hirshfeld's charges and spins rest on spherical, spin-restricted Hartree–Fock atoms in their ground configurations, with fractional fillings.", "search": "A neutral's shapes, conformers and spins were searched with the learned potential OrbMol-v2, and then with DFT. Each ion was relaxed in its likely spins, first in def2-SVP, from the neutral's structure, from forms that the potential proposed and, with up to 8 atoms, from stretched and bent ones. It's the lowest form that any start reached, even if its bonds changed. Other isomers weren't searched for, and may lie lower.", "energies": "Differences of single points on those structures, with all electrons and scalar relativity (X2C), in x2c-TZVPPall with diffuse s, p and d functions (on H, x2c-TZVPall with a diffuse s). Each electronic state is the lowest found in ωB97X-D3(BJ), and the other methods start from it. Open shells are unrestricted, and so is a singlet where that was found to lower it. The main method is ωB97M-V, whose VV10 term is added after convergence, and B2GP-PLYP is a double hybrid. Each species has the spin that is lowest in ωB97M-V, unless all three other functionals put another lower. PBE0, and r²SCAN more so, tend to spread a hole or an extra electron too widely, which makes such ions too stable. An anion counts only if it holds its electron, in ωB97M-V and at its own structure, since the energy of one that doesn't depends on the basis.", "CCSD(T)": "On BHandHLYP's determinant of the same state, in x2c-QZVPPall with diffuse s to f functions (on H, x2c-TZVPPall with diffuse s and p). The empty orbitals are cut to the natural ones with fillings over about 10⁻⁴, and MP2 adds the rest. The valence is correlated, with the outer core of groups 1 to 12 and the filled d shell of groups 13 and 14. It isn't extrapolated to a complete basis.", "shared_terms": "Every method's value includes the same spin–orbit shift, from two-component X2C with Boettger's screening, in a split-valence basis, with 30% exact and 70% non-collinear Slater exchange, whose spin part is scaled where a transition metal's spin would otherwise change. In tests that scaling itself lowered a state by up to 0.14 eV (2% of an ionisation energy), and which states had it isn't recorded. The shift can also miss much of a degenerate level's lowering, which matters most in small radicals of heavy metals. Adiabatic values and thresholds are for 0 K, with the same unscaled zero-point energies. Vertical ones have none. An affinity is positive where the anion lies below the neutral.", "neutrals_whose_search_was_refined_in_PBE0-D3(BJ)_in_dft": ["MoF2", "NH2"]}, "checks_against_measurements": ["On 24 measured vertical ionisation energies of transition metals' compounds (d⁰ and d¹⁰ halides and oxides, metallocenes and two carbonyls), ωB97M-V is off by a mean of 0.22 eV (2.3%), which passes the limit of 5% that was set beforehand, as do its trends. It had no case like this one, so this counts as unchecked.", "On 23 measured adiabatic ionisation energies of transition metals' compounds (small oxides, carbonyls, Cp compounds and three monofluorides), ωB97M-V is off by a mean of 0.22 eV (2.9%), which passes the limit of 5% that was set beforehand, as do its trends. It had no case like this one, so this counts as unchecked.", "On 36 measured adiabatic electron affinities of transition metals' compounds (mostly oxides and carbonyls, with only two halides), ωB97M-V is off by a mean of 0.20 eV (9.8%), which passes the limit of 12% that was set beforehand, as do its trends. It had no case like this one, so this counts as unchecked.", "On 14 measured vertical detachment energies (two thirds of them of metal halides' closed-shell anions), ωB97M-V is off by a mean of 0.13 eV (2.7%), but that is too few to judge. It gave no value for 1 more. Its mean signed error is -2.0%, and its largest is 0.22 eV. Its differences between related molecules are 17% off, and 5 of the 5 that are clearly not zero have the right sign. The other methods' mean errors are PBE0-D3(BJ) 11.1% on 14, r²SCAN-D4 15.0% on 14, B2GP-PLYP-D3(BJ) 5.4% on 14, CCSD(T) 1.2% on 14.", "On 16 measured thresholds of dissociative ionisation (of halomethanes, three hydrides and three carbonyls), ωB97M-V is off by a mean of 0.25 eV (2.1%), which passes the limit of 3% that was set beforehand, as do its trends. It had no case like this one, so this counts as unchecked.", "Vertical affinities and the other thresholds have no check of their own."], "check_of_the_search": "120 of these molecules, of up to 25 atoms, were drawn at random and calculated again from other starts, with twice the search. Of 63 main-group ones, 59 kept their ionisation energies and adiabatic affinity within 0.05 eV (about 0.5% of an ionisation energy), and in 1 a value changed by over 0.2 eV or only one search found the ion. Of 57 with a transition metal, 54 kept their ionisation energies and adiabatic affinity within 0.05 eV (about 0.5% of an ionisation energy), and in none a value changed by over 0.2 eV or only one search found the ion.", "check_in_a_second_code": "Psi4 1.11 repeated ωB97M-V's single points for 56 small molecules drawn at random, from its own first guess and with no search for the electronic state. Of 99 adiabatic ionisation energies and affinities, 88 agree within 0.02 eV (about 0.2% of an ionisation energy, or 1% of an affinity), and 9 differ by over 0.1 eV. In 8 of those Psi4's total energies are the higher, as they would be if it stopped in a higher state. The median difference is 0.3 meV. ", "doubts": ["Some of these results are doubtful; see the notes after them."], "ionisation": {"vertical_ionisation_energy": {"eV": {"ωB97M-V": 8.89, "PBE0-D3(BJ)": 8.89, "r²SCAN-D4": 8.63, "B2GP-PLYP-D3(BJ)": 8.79, "CCSD(T)": 8.85}, "agreement": "They agree on its sign, and span 0.26 eV (3% of ωB97M-V's).", "of_which_eV": {"spin–orbit": -0.01}}, "adiabatic_ionisation_energy": {"eV": {"ωB97M-V": 8.42, "PBE0-D3(BJ)": 8.38, "r²SCAN-D4": 8.21, "B2GP-PLYP-D3(BJ)": 8.4, "CCSD(T)": 8.41}, "agreement": "They agree on its sign, and span 0.21 eV (2% of ωB97M-V's).", "of_which_eV": {"zero-point": 0.01, "spin–orbit": 0.0}}, "the_ion's_relaxation_from_the_neutral's_structure_in_ωB97M-V_eV": -0.49, "the_orbital_that_is_emptied_in_ωB97M-V": {"percent_on": {"Mo 4d": 79, "F 2p": 18}, "rms_radius_Å": 1.2, "without_that_electron_it_is_a": "triplet"}}, "attachment": {"vertical_electron_affinity": {"eV": {"ωB97M-V": 0.68, "PBE0-D3(BJ)": 0.57, "r²SCAN-D4": 0.59, "B2GP-PLYP-D3(BJ)": 0.65, "CCSD(T)": 0.76}, "agreement": "They agree on its sign, and span 0.19 eV (28% of ωB97M-V's).", "of_which_eV": {"spin–orbit": 0.0}}, "adiabatic_electron_affinity": {"eV": {"ωB97M-V": 0.76, "PBE0-D3(BJ)": 0.62, "r²SCAN-D4": 0.65, "B2GP-PLYP-D3(BJ)": 0.75, "CCSD(T)": 0.83}, "agreement": "They agree on its sign, and span 0.21 eV (28% of ωB97M-V's).", "of_which_eV": {"zero-point": 0.04, "spin–orbit": 0.0}}, "anion's_vertical_detachment_energy": {"eV": {"ωB97M-V": 0.78, "PBE0-D3(BJ)": 0.66, "r²SCAN-D4": 0.68, "B2GP-PLYP-D3(BJ)": 0.77, "CCSD(T)": 0.85}, "agreement": "They agree on its sign, and span 0.19 eV (24% of ωB97M-V's).", "of_which_eV": {"spin–orbit": 0.0}}, "the_ion's_relaxation_from_the_neutral's_structure_in_ωB97M-V_eV": -0.05, "the_extra_electron's_orbital_in_the_relaxed_anion_in_ωB97M-V": {"percent_on": {"Mo 4d": 54, "Mo 5s": 43}, "rms_radius_Å": 2.1, "without_that_electron_it_is_a": "quartet"}}, "breaking": {"a_threshold_is": "The least energy that an electron has to bring, for two parts at rest in their lowest forms. An ion can appear later than that, since no barrier or rate of breaking is calculated, and attachment happens only at the molecule's resonances, which aren't calculated either. A negative threshold means that the step gives out energy. To break a bond into neutrals or an ion pair, an electron usually has to excite the molecule first, which can take several eV more than the energy given. Only the breaks that are listed were calculated, and another, such as one within a ligand or the loss of H2 or HX, may need less.", "breaks": [{"parts": [{"species": "MoF(NH2)", "name": "amidofluoromolybdenum", "spins": {"MoF(NH2)": "quintet", "MoF(NH2)⁺": "quartet", "MoF(NH2)⁻": "quartet"}, "in_ωB97M-V_eV": {"adiabatic ionisation energy": 7.69, "adiabatic electron affinity": 0.83}}, {"species": "F", "name": "fluorine atom", "spins": {"F": "doublet", "F⁺": "triplet", "F⁻": "singlet"}, "in_ωB97M-V_eV": {"adiabatic ionisation energy": 17.43, "adiabatic electron affinity": 3.34}}], "thresholds": [{"bond dissociation energy at 0 K": "MoF2(NH2) → MoF(NH2) + F", "eV": {"ωB97M-V": 5.53, "PBE0-D3(BJ)": 5.39, "r²SCAN-D4": 5.53, "B2GP-PLYP-D3(BJ)": 5.5, "CCSD(T)": 5.47}, "agreement": "They agree on its sign, and span 0.14 eV (3% of ωB97M-V's).", "of_which_eV": {"zero-point": -0.07, "spin–orbit": 0.0}}, {"dissociative ionisation": "e⁻ + MoF2(NH2) → MoF(NH2)⁺ + F + 2 e⁻", "eV": {"ωB97M-V": 13.22, "PBE0-D3(BJ)": 13.11, "r²SCAN-D4": 13.16, "B2GP-PLYP-D3(BJ)": 13.2, "CCSD(T)": 13.21}, "agreement": "They agree on its sign, and span 0.11 eV (1% of ωB97M-V's).", "of_which_eV": {"zero-point": -0.06, "spin–orbit": -0.01}, "dissociation_energy_of_MoF2(NH2)⁺_into_these_in_ωB97M-V_eV": 4.8}, {"dissociative ionisation": "e⁻ + MoF2(NH2) → MoF(NH2) + F⁺ + 2 e⁻", "eV": {"ωB97M-V": 22.96, "PBE0-D3(BJ)": 22.82, "r²SCAN-D4": 23.06, "B2GP-PLYP-D3(BJ)": 22.87, "CCSD(T)": 22.79}, "agreement": "They agree on its sign, and span 0.27 eV (1% of ωB97M-V's).", "of_which_eV": {"zero-point": -0.07, "spin–orbit": 0.0}, "dissociation_energy_of_MoF2(NH2)⁺_into_these_in_ωB97M-V_eV": 14.54}, {"dissociative attachment": "e⁻ + MoF2(NH2) → MoF(NH2)⁻ + F", "eV": {"ωB97M-V": 4.7, "PBE0-D3(BJ)": 4.85, "r²SCAN-D4": 5.07, "B2GP-PLYP-D3(BJ)": 4.79, "CCSD(T)": 4.63}, "agreement": "They agree on its sign, and span 0.44 eV (9% of ωB97M-V's).", "of_which_eV": {"zero-point": -0.1, "spin–orbit": 0.0}, "dissociation_energy_of_MoF2(NH2)⁻_into_these_in_ωB97M-V_eV": 5.47}, {"dissociative attachment": "e⁻ + MoF2(NH2) → MoF(NH2) + F⁻", "eV": {"ωB97M-V": 2.19, "PBE0-D3(BJ)": 2.17, "r²SCAN-D4": 2.25, "B2GP-PLYP-D3(BJ)": 2.14, "CCSD(T)": 2.12}, "agreement": "They agree on its sign, and span 0.13 eV (6% of ωB97M-V's).", "of_which_eV": {"zero-point": -0.07, "spin–orbit": 0.0}, "dissociation_energy_of_MoF2(NH2)⁻_into_these_in_ωB97M-V_eV": 2.96}, {"ion pair": "e⁻ + MoF2(NH2) → MoF(NH2)⁺ + F⁻ + e⁻", "eV": {"ωB97M-V": 9.88, "PBE0-D3(BJ)": 9.89, "r²SCAN-D4": 9.88, "B2GP-PLYP-D3(BJ)": 9.84, "CCSD(T)": 9.87}, "agreement": "They agree on its sign, and span 0.05 eV (1% of ωB97M-V's).", "of_which_eV": {"zero-point": -0.06, "spin–orbit": 0.0}}]}, {"parts": [{"species": "MoF2", "name": "molybdenum difluoride", "spins": {"MoF2": "quintet", "MoF2⁺": "quartet", "MoF2⁻": "sextet"}, "in_ωB97M-V_eV": {"adiabatic ionisation energy": 8.67, "adiabatic electron affinity": 1.29}}, {"species": "NH2", "name": "amino radical", "spins": {"NH2": "doublet", "NH2⁺": "triplet", "NH2⁻": "singlet"}, "in_ωB97M-V_eV": {"adiabatic ionisation energy": 11.11, "adiabatic electron affinity": 0.67}}], "thresholds": [{"bond dissociation energy at 0 K": "MoF2(NH2) → MoF2 + NH2", "eV": {"ωB97M-V": 3.75, "PBE0-D3(BJ)": 3.7, "r²SCAN-D4": 3.66, "B2GP-PLYP-D3(BJ)": 3.78, "CCSD(T)": 3.77}, "agreement": "They agree on its sign, and span 0.12 eV (3% of ωB97M-V's).", "of_which_eV": {"zero-point": -0.18, "spin–orbit": 0.0}}, {"dissociative ionisation": "e⁻ + MoF2(NH2) → MoF2⁺ + NH2 + 2 e⁻", "eV": {"ωB97M-V": 12.42, "PBE0-D3(BJ)": 12.49, "r²SCAN-D4": 12.55, "B2GP-PLYP-D3(BJ)": 12.53, "CCSD(T)": 12.61}, "agreement": "They agree on its sign, and span 0.19 eV (2% of ωB97M-V's).", "of_which_eV": {"zero-point": -0.17, "spin–orbit": -0.04}, "dissociation_energy_of_MoF2(NH2)⁺_into_these_in_ωB97M-V_eV": 4.0}, {"dissociative ionisation": "e⁻ + MoF2(NH2) → MoF2 + NH2⁺ + 2 e⁻", "eV": {"ωB97M-V": 14.86, "PBE0-D3(BJ)": 14.8, "r²SCAN-D4": 14.74, "B2GP-PLYP-D3(BJ)": 14.86, "CCSD(T)": 14.9}, "agreement": "They agree on its sign, and span 0.16 eV (1% of ωB97M-V's).", "of_which_eV": {"zero-point": -0.24, "spin–orbit": 0.0}, "dissociation_energy_of_MoF2(NH2)⁺_into_these_in_ωB97M-V_eV": 6.43}, {"dissociative attachment": "e⁻ + MoF2(NH2) → MoF2⁻ + NH2", "eV": {"ωB97M-V": 2.46, "PBE0-D3(BJ)": 2.32, "r²SCAN-D4": 2.32, "B2GP-PLYP-D3(BJ)": 2.41, "CCSD(T)": 2.34}, "agreement": "They agree on its sign, and span 0.14 eV (6% of ωB97M-V's).", "of_which_eV": {"zero-point": -0.2, "spin–orbit": 0.0}, "dissociation_energy_of_MoF2(NH2)⁻_into_these_in_ωB97M-V_eV": 3.23}, {"dissociative attachment": "e⁻ + MoF2(NH2) → MoF2 + NH2⁻", "eV": {"ωB97M-V": 3.08, "PBE0-D3(BJ)": 3.16, "r²SCAN-D4": 3.13, "B2GP-PLYP-D3(BJ)": 3.13, "CCSD(T)": 3.05}, "agreement": "They agree on its sign, and span 0.11 eV (4% of ωB97M-V's).", "of_which_eV": {"zero-point": -0.19, "spin–orbit": 0.0}, "dissociation_energy_of_MoF2(NH2)⁻_into_these_in_ωB97M-V_eV": 3.84}, {"ion pair": "e⁻ + MoF2(NH2) → MoF2⁺ + NH2⁻ + e⁻", "eV": {"ωB97M-V": 11.75, "PBE0-D3(BJ)": 11.95, "r²SCAN-D4": 12.02, "B2GP-PLYP-D3(BJ)": 11.88, "CCSD(T)": 11.89}, "agreement": "They agree on its sign, and span 0.27 eV (2% of ωB97M-V's).", "of_which_eV": {"zero-point": -0.18, "spin–orbit": -0.04}}]}], "notes": ["In ωB97M-V the lowest dissociative ionisation here is e⁻ + MoF2(NH2) → MoF2⁺ + NH2 + 2 e⁻, at 12.42 eV. It's the lowest in the other methods too.", "In ωB97M-V the lowest dissociative attachment here is e⁻ + MoF2(NH2) → MoF(NH2) + F⁻, at 2.19 eV. It's the lowest in the other methods too."]}, "structures": [{"species": "MoF2(NH2)", "spin": "quartet", "⟨S²⟩_in_ωB97M-V": 3.76, "spins_relaxed": ["doublet", "quartet"], "electronic_energies_of_other_low_spins_over_this_one_eV": {"doublet": {"ωB97M-V": 0.53, "PBE0-D3(BJ)": 0.61, "r²SCAN-D4": 0.49, "B2GP-PLYP-D3(BJ)": 0.6, "note": "This is a mixture of spins (⟨S²⟩ is 1.45 in ωB97M-V), so the pure doublet's gap may differ much."}}, "starts_relaxed": {"by the learned potential": 50, "by DFT": 10}, "in_ωB97X-D3(BJ)": {"parts": [{"part": "Mo", "count": 1, "Hirshfeld_charge_e": 0.73, "Hirshfeld_spin": 2.75}, {"part": "F", "count": 2, "distances_Å": {"Mo–F": 1.88}, "Hirshfeld_charge_e": -0.3, "Hirshfeld_spin": 0.09}, {"part": "NH2", "count": 1, "distances_Å": {"Mo–N": 1.915}, "Hirshfeld_charge_e": -0.12, "Hirshfeld_spin": 0.07}], "angles_degrees": {"F–Mo–F": [123], "F–Mo–N": [119]}, "zero_point_energy_eV": 0.794, "harmonic_wavenumbers_cm⁻¹": "150 162 177 363 503 638 647 674 721 1568 3556 3648", "atoms_Å": "Mo 0.000 0.000 0.000; F 0.556 -1.752 -0.392; F -0.595 1.197 -1.321; N 0.051 0.594 1.820; H 0.847 1.041 2.255; H -0.712 0.504 2.477"}}, {"species": "MoF2(NH2)⁺", "spin": "triplet", "⟨S²⟩_in_ωB97M-V": 2.03, "spins_relaxed": ["singlet", "triplet", "quintet"], "electronic_energies_of_other_low_spins_over_this_one_eV": {"singlet": {"ωB97M-V": 0.27, "PBE0-D3(BJ)": 0.32, "r²SCAN-D4": 0.25, "B2GP-PLYP-D3(BJ)": 0.25, "note": "This is a mixture of spins (⟨S²⟩ is 0.85 in ωB97M-V), so the pure singlet's gap may differ much. It's probably about twice as large."}}, "starts_relaxed": {"by the learned potential": 48, "by DFT": 16}, "in_ωB97X-D3(BJ)": {"parts": [{"part": "Mo", "count": 1, "Hirshfeld_charge_e": 1.12, "Hirshfeld_spin": 1.89}, {"part": "F", "count": 2, "distances_Å": {"Mo–F": 1.8}, "Hirshfeld_charge_e": -0.16, "Hirshfeld_spin": 0.09}, {"part": "NH2", "count": 1, "distances_Å": {"Mo–N": 1.85}, "Hirshfeld_charge_e": 0.19, "Hirshfeld_spin": -0.07}], "angles_degrees": {"F–Mo–F": [115], "F–Mo–N": [122]}, "zero_point_energy_eV": 0.808, "harmonic_wavenumbers_cm⁻¹": "37 130 188 488 578 750 756 761 810 1536 3457 3545", "atoms_Å": "Mo 0.000 0.000 0.000; F 0.966 -1.406 -0.576; F -1.014 0.808 -1.250; N 0.112 0.622 1.738; H 0.697 0.209 2.468; H -0.397 1.431 2.101"}}, {"species": "MoF2(NH2)⁻", "spin": "triplet", "⟨S²⟩_in_ωB97M-V": 2.05, "spins_relaxed": ["singlet", "triplet", "quintet"], "electronic_energies_of_other_low_spins_over_this_one_eV": {"quintet": {"ωB97M-V": 0.12, "PBE0-D3(BJ)": -0.01, "r²SCAN-D4": 0.05, "B2GP-PLYP-D3(BJ)": 0.11}, "singlet": {"ωB97M-V": 0.32, "PBE0-D3(BJ)": 0.33, "r²SCAN-D4": 0.3, "B2GP-PLYP-D3(BJ)": 0.32, "note": "This is a mixture of spins (⟨S²⟩ is 0.82 in ωB97M-V), so the pure singlet's gap may differ much. It's probably about twice as large."}}, "starts_relaxed": {"by the learned potential": 66, "by DFT": 22}, "in_ωB97X-D3(BJ)": {"parts": [{"part": "Mo", "count": 1, "Hirshfeld_charge_e": 0.06, "Hirshfeld_spin": 1.83}, {"part": "F", "count": 2, "distances_Å": {"Mo–F": 1.92}, "Hirshfeld_charge_e": -0.38, "Hirshfeld_spin": 0.06}, {"part": "NH2", "count": 1, "distances_Å": {"Mo–N": 1.948}, "Hirshfeld_charge_e": -0.3, "Hirshfeld_spin": 0.05}], "angles_degrees": {"F–Mo–F": [120], "F–Mo–N": [120]}, "zero_point_energy_eV": 0.759, "harmonic_wavenumbers_cm⁻¹": "147 153 163 355 420 510 568 593 644 1508 3547 3630", "atoms_Å": "Mo 0.000 0.000 0.000; F 0.591 -1.771 -0.448; F -0.633 1.189 -1.367; N 0.038 0.594 1.855; H 0.831 1.044 2.290; H -0.735 0.493 2.498"}}], "notes_on_the_results": {"doubts": ["The quintet of MoF2(NH2)⁻ lies too close to its triplet to be sure of its spin.", "In the reference determinant of B2GP-PLYP-D3(BJ), MoF2(NH2)⁻ is a mixture of spins (⟨S²⟩ is 2.24, against 2.00 for a pure triplet), which makes B2GP-PLYP-D3(BJ) less sure.", "The methods disagree on the spin of MoF(NH2)⁻: the sextet is lower in PBE0-D3(BJ) and r²SCAN-D4, by up to 0.07 eV. The relaxed MoF(NH2)⁻ is taken as the quartet in every method.", "In the reference determinant of B2GP-PLYP-D3(BJ), MoF(NH2)⁻ is a mixture of spins (⟨S²⟩ is 4.06, against 3.75 for a pure quartet), which makes B2GP-PLYP-D3(BJ) less sure.", "The quartet of MoF2⁻ lies too close to its sextet to be sure of its spin.", "In the reference determinant of B2GP-PLYP-D3(BJ), MoF2(NH2)⁻ at the neutral's structure is a mixture of spins (⟨S²⟩ is 2.36, against 2.00 for a pure triplet), which makes B2GP-PLYP-D3(BJ) less sure."]}, "run_times": ["search over shapes, conformers and spins, with the learned potential OrbMol-v2, 2 runs (5 to 6 atoms): 24 to 39 s each on 4 vCPUs (AMD EPYC, Intel Xeon).", "ωB97X-D3(BJ) relaxations of a neutral species, with its vibrations, and its single points in four functionals and with spin–orbit coupling, and its ions at that structure, its Hartree–Fock orbitals and its dipole in small fields, in PySCF, 5 runs (1 to 6 atoms): 14 to 1,007 s each on 4 vCPUs (AMD EPYC, Intel Xeon).", "CCSD(T) in a quadruple-zeta basis, in PySCF, 6 runs (6 atoms): 353 to 640 s each on 16 vCPUs (AMD EPYC, Intel Xeon).", "search over the ions' shapes, conformers and spins, with the learned potential OrbMol-v2, 4 runs (3 to 6 atoms): 16 to 40 s each on 4 vCPUs (AMD EPYC, Intel Xeon).", "ωB97X-D3(BJ) relaxations of a cation, with its vibrations, and its single points in four functionals and with spin–orbit coupling, in PySCF, 5 runs (1 to 6 atoms): 10 to 1,019 s each on 4 vCPUs (AMD EPYC).", "ωB97X-D3(BJ) relaxations of an anion, with its vibrations, and its single points in four functionals and with spin–orbit coupling, in PySCF, 5 runs (1 to 6 atoms): 13 to 1,164 s each on 4 vCPUs (AMD EPYC, Intel Xeon).", "CCSD(T) in a quadruple-zeta basis, in PySCF, 12 runs (3 to 5 atoms): 98 to 576 s each on 8 vCPUs (AMD EPYC, Intel Xeon).", "CCSD(T) in a quadruple-zeta basis, in PySCF, 6 runs (1 to 3 atoms): 7 to 10 s each on 4 vCPUs (AMD EPYC)."]}